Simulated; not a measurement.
{"formula": "Rb4TlCu3F12", "space_group": "Im-3m", "property": "orbital make-up of the electronic states", "method": {"name": "r²SCAN+U (U = 3 eV on Cu), with Löwdin's projections of the states", "program": "our DFT code", "known_error": "In our tests on eleven compounds of Cr to Ni, VASP's U, which acts on other orbitals than our DFT code's, gave the d states 1 to 9 points more of the valence edge, in one made the lowest empty state another band's, and moved the d states' centre up by up to 0.4 eV and the anion's p down by up to 0.6 in the five where those were compared, while another choice of orbitals often changes a share by 10 to 60% of itself."}, "notes": ["Our DFT code projects the states on free atoms' orbitals, made orthogonal by Löwdin's method, and our own script averages over energy, so counts and shares are approximate.", "A shell's centre is the mean energy of the middle 80% of its filled states, over all its element's atoms, and its marks are the means around their 10% and 90% points. Its count includes its share of the bonds, so a formally empty shell has one too.", "What a shell has below the lowest energy that is counted, as in the 2s bands of N, O and F, is left out, so its count can be short.", "Energies are from the valence-band top, and states are counted down to −12 eV, or −17 for Rb 4p and Tl 6s. A shell may have gaps between its marks, so its centre is a mean and needn't be a level. Weight in a distant band can pull a mark far out, and the centre too.", "The U lowers the filled states of the shell that it acts on and raises the empty ones, so these figures depend on its size.", "The shares of the highest filled and the lowest empty state are means over any states that are degenerate with them. Those within 0.3 eV can differ, since a flatter band nearby can outweigh that state.", "The rest of the states lies in shells that aren't named, such as most elements' outer s, or in no orbital, as between the atoms. Most metals' empty p shells aren't projected on, so their neighbours' counts and shares take in part of that weight.", "These states are calculated without spin–orbit coupling, which would split Rb 4p and Tl 6p.", "The remaining notes are on the crystal's structure and ground state.", "In our tests on five chlorides and bromides, the gap in r²SCAN with a U was up to 1.5 eV too narrow. We have tested no fluoride, whose gap may be several eV too narrow.", "r²SCAN+U can choose the wrong magnetic order, or give one to a crystal that really has none.", "Where Cu is beyond divalent, the gap and the moments can be false: r²SCAN with a U gave both to LaCuO₃, whose films are paramagnetic metals (Wang et al., arXiv:2504.07369, 2025)."], "caution": "The crystal's structure or ground state is in some doubt; see the notes after the results.", "structure": {"cell": {"a": 8.452}, "sites": [["Rb", "8c", 0.25, 0.25, 0.25], ["Tl", "2a", 0, 0, 0], ["Cu", "6b", 0, 0.5, 0.5], ["F", "12d", 0.25, 0, 0.5], ["F", "12e", 0.2748, 0, 0]], "relaxed_in": "r²SCAN+U (U = 3 eV on Cu)", "starting_structure": "a calculated one from the Alexandria database"}, "values": {"filled_shells": {"Rb 4p": {"electrons_per_atom": 6.0, "centre_eV": -9.24, "lower_mark_eV": -9.5, "upper_mark_eV": -8.8}, "Tl 6s": {"electrons_per_atom": 1.2, "centre_eV": -4.21, "lower_mark_eV": -8.0, "upper_mark_eV": -0.4}, "Tl 6p": {"electrons_per_atom": 0.5, "centre_eV": -6.01, "lower_mark_eV": -9.4, "upper_mark_eV": -3.2}, "Cu 3d": {"electrons_per_atom": 9.1, "centre_eV": -3.84, "lower_mark_eV": -5.8, "upper_mark_eV": -1.7}, "F 2p": {"electrons_per_atom": 5.7, "centre_eV": -3.75, "lower_mark_eV": -5.9, "upper_mark_eV": -2.2}}, "shares_within_0.3_eV_of_the_valence_band_top_percent": {"F 2p": 45, "Cu 3d": 37, "Tl 6s": 16, "the rest": 3}, "shares_within_0.3_eV_of_the_conduction_band_bottom_percent": {"Tl 6s": 52, "F 2p": 32, "Cu 3d": 2, "the rest": 15}, "shares_of_the_highest_filled_state_percent": {"F 2p": 51, "Cu 3d": 48, "the rest": 1}, "shares_of_the_lowest_empty_state_percent": {"Tl 6s": 47, "F 2p": 25, "Cu 3d": 2, "the rest": 26}, "other_spins_edge_below_the_valence_band_top_eV": 0.57, "other_spins_edge_above_the_conduction_band_bottom_eV": 1.22, "top_and_bottom_have_opposite_spins": true}, "ground_state": {"method": "r²SCAN+U", "program": "our DFT code", "energy_above_hull_meV_per_atom": 64, "magnetic_order": "ferromagnetic"}, "notes_on_the_results": {"notes": ["The highest energy at which Rb 4p holds most of the states is −8.98 eV, and the next band begins 0.75 eV above that.", "The remaining notes are on the crystal's structure and ground state.", "The gap depends on the magnetic order: on the k-points of the final runs in r²SCAN+U, an order with opposed spins at +1.4 meV per Cu has a gap about 0.5 eV wider than the given order's.", "The electrons with a U may settle in several states, and this is the lowest that a search found in this cell."]}, "run_times": {"this_property": ["Our DFT code, r²SCAN+U single point with density of states (20 atoms, 5×5×5 k-mesh, 10×10×10 k-mesh for the density of states, spin-polarised): 30 s on 16 vCPUs (Intel Xeon)."]}}